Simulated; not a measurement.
{"formula": "GdNiIn", "space_group": "P-62m", "property": "phonon-limited electrical resistivity", "method": {"name": "Harmonic phonons and their coupling to each spin's electrons by linear response in PBEsol, without spin–orbit coupling, and then the Boltzmann equation with the spins held in the ground state's order, whose result our own script scales to the converged plasma energies", "program": "dft", "known_error": "It leaves out magnons and disorder of the spins, and in our tests it gave 0.24 to 0.79 times the measured resistivities of seven magnets that are ordered at 300 K, and Fe's current a polarisation of 21%, against 77% measured in a film (arXiv:2412.20531), but no crystal in those tests has f electrons among its bands."}, "notes": ["The mesh of phonons stands for a supercell 11 Å wide.", "The resistivity that is given without an axis is the inverse of the conductivity's mean over directions, any mean free path is a mean too, and each plasma energy a root mean square.", "Magnons and disorder of the spins are left out. They add to the resistivity and mix the two spins' currents, the more so the nearer the ordering temperature is, which isn't calculated here. PBEsol treats the f electrons of Gd as ordinary band electrons, which is wrong where they are nearly localised.", "A magnet's phonons are interpolated plainly, with no correction from the mesh for the Fermi surface, which can put λ a fifth or more off.", "These numbers are for spins that are held in order, which can itself make directions differ. If the real crystal orders only below 300 K, or not at all, then at 300 K its current isn't polarised, and any disordered moments may scatter more than the phonons do.", "It's in PBEsol since we don't run r²SCAN's linear response on magnets.", "The remaining notes are on the crystal's structure and ground state.", "r²SCAN can choose the wrong magnetic order in a metal."], "caution": "Some of these results are doubtful; see the notes after them.", "values": {"resistivity_300K_microohm_cm": 50, "resistivity_by_axis_300K_microohm_cm": {"a": 68, "c": 32}, "current_weighted_mean_free_path_300K_nm": 4.0, "currents_spin_polarisation_towards_the_majority_percent": -4, "largest_size_of_that_polarisation_along_any_direction_percent": 17, "carriers_by_spin": {"majority": {"plasma_energy_eV": 2.5, "states_at_fermi_level_per_eV_per_atom": 0.43, "electron_phonon_coupling_lambda": 0.58, "transport_electron_phonon_coupling": 0.55}, "minority": {"plasma_energy_eV": 2.4, "states_at_fermi_level_per_eV_per_atom": 0.51, "electron_phonon_coupling_lambda": 0.47, "transport_electron_phonon_coupling": 0.49}}}, "structure": {"cell": {"a": 7.419, "c": 3.851}, "sites": [["Gd", "3f", 0.412, 0, 0], ["Ni", "1a", 0, 0, 0], ["Ni", "2d", "1/3", "2/3", 0.5], ["In", "3g", 0.7498, 0, 0.5]], "relaxed_in": "r²SCAN", "starting_structure": "a calculated one from the Open Quantum Materials Database"}, "ground_state": {"method": "r²SCAN", "program": "dft", "energy_above_hull_meV_per_atom": 0, "magnetic_order": "ferromagnetic"}, "notes_on_the_results": {"notes": ["The values aren't for the structure given, but for the one to which it relaxes again in PBEsol, where its volume is 3.2% smaller. The moments within its atoms' spheres are 4% below the ground state's, and its net moment is 7.21 μB per formula unit, against the ground state's 7.47.", "The current is shared between the spins by Ziman's formula, as if only phonons scattered, and no collision flipped a spin. Its polarisation is then −4% in the mean over directions, and runs from −17% to +9% with the direction.", "Any mean free path isn't scaled to the converged plasma energies, and its convergence wasn't checked. With an eighth of the points on the mesh for the Fermi surface, the resistivity differs by up to 3%. For any spin that carries much of the current, the full mesh's density of states is within 3% of the converged one. The phonons' own mesh wasn't refined. At q = (0, 0, 0.5) and q = (0.5, 0, 0.5) in the reciprocal axes of the cell that is given, where a distortion would double the primitive cell, the phonons are merely interpolated, so an instability there could be missed."]}, "run_times": {"this_property": ["PBEsol single point, 2 runs (9 atoms, spin-polarised): 22 s (54 k-points) and 58 s (637 k-points) on 4 vCPUs (Intel Xeon).", "PBEsol relaxation (9 atoms, 250 k-points, spin-polarised, 5 steps): 67 s on 4 vCPUs (Intel Xeon).", "PBEsol DFPT electron–phonon coupling with its ground state and Boltzmann resistivity (9 atoms, 324 k-points, 12-point q-mesh, 6,144-point fine k- and q-mesh, spin-polarised): 89 min on 60 vCPUs (Intel Xeon).", "Together these used 89 vCPU-hours."]}}